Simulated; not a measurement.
{"formula": "AgMg2WO6", "space_group": "P1", "property": "relaxed structure and formation energy", "method": {"name": "r²SCAN", "program": "dft", "known_error": "On oxides and halides in our tests, it missed measured formation enthalpies by 0.07 eV per atom and volumes by 1% on average. Its competing phases and elements may have used any of our builds. Put on one zero, their energies agreed within 0.13 meV per atom in nine of ten, but about one magnetic run in fifty ended in another state."}, "notes": ["The values with spin–orbit coupling rest on a further run, with no atom moved and the spins started along c. All the others leave it out.", "The hull is built from a list of measured and predicted phases of these elements, in the same method. Most of those were relaxed by a learned potential and then loosely by DFT, which in a few left the potential's cell as it was.", "In our tests the cohesive energies of 22 transition metals missed by 0.4 eV per atom on average, and a compound carries its elements' errors in proportion.", "A label such as Mg1 counts that element's sites, in the structure's order.", "The formation energy is relative to fcc Ag, hcp Mg, bcc W and O₂ molecules.", "The relaxed crystal is itself among the listed phases, one from the Materials Project.", "r²SCAN can choose the wrong magnetic order, or give one to a crystal that really has none."], "caution": "Some of these results are doubtful; see the notes after them.", "values": {"formation_energy_eV_per_atom": -2.122, "energy_above_hull_meV_per_atom": 96, "cohesive_energy_eV_per_atom": 5.25, "band_gap_eV": 0.35, "gap_is_direct": true, "least_direct_gap_eV": 0.35, "density_g_per_cm3": 6.37, "volume_Å3_per_atom": 11.37, "magnetic_order": "ferromagnetic", "kind_of_order_is_decided_in_this_method": true, "net_moment_μB_per_formula_unit": 1.0, "formation_energy_with_spin_orbit_eV_per_atom": -2.117, "band_gap_with_spin_orbit_eV": 0.35, "dimensions_of_bonding": 3, "is_polar": true, "nearest_neighbours_Å": {"W–O": 1.85, "Mg–O": 1.99, "Ag–O": 2.11}, "neighbours": {"Ag": "6 O (5 at 2.11 to 2.36 and 1 at 2.67 Å) [AgO₆ octahedron, uneven bonds, angles 76 to 109°]", "Mg1 and Mg2": "6 O at 1.99 to 2.36 Å [MgO₆ octahedron, uneven bonds, angles 71 to 106°]", "W": "6 O at 1.85 to 2.07 Å [WO₆ octahedron, uneven bonds, angles 78 to 101°]", "O1, O2, O3 and O5": "2 Mg at 1.99 to 2.24 Å, 1 W at 1.89 to 2.07 Å and 1 Ag at 2.11 to 2.36 Å", "O4": "1 W at 1.86 Å, 2 Mg at 2.06 and 2.17 Å and 1 Ag at 2.67 Å", "O6": "1 W at 1.85 Å, 2 Mg at 2.13 and 2.36 Å and 1 Ag at 2.34 Å"}, "shortest_distances_of_other_pairs_Å": {"Mg–W": 2.91, "Ag–Mg": 3.05, "Ag–W": 3.68, "Mg–Mg": 3.76}, "lowest_mixture_of_other_formulas": [{"formula": "MgWO4", "space_group": "P2/c", "share_of_atoms": 0.6, "formation_energy_eV_per_atom": -2.655, "structure_is_from": "the Materials Project"}, {"formula": "AgO", "space_group": "P2_1/c", "share_of_atoms": 0.2, "formation_energy_eV_per_atom": -0.156, "structure_is_from": "the Materials Project"}, {"formula": "MgO", "space_group": "Fm-3m", "share_of_atoms": 0.2, "formation_energy_eV_per_atom": -2.973, "structure_is_from": "the Materials Project"}], "energy_above_that_mixture_meV_per_atom": 96}, "structure": {"cell": {"a": 5.146, "b": 5.293, "c": 5.548, "alpha": 62.98, "beta": 89.65, "gamma": 61.29}, "sites": [["Ag", "1a", 0, 0, 0], ["Mg", "1a", 0.28, 0.4323, 0.8562], ["Mg", "1a", 0.782, 0.4368, 0.3603], ["W", "1a", 0.4881, 0.0266, 0.4669], ["O", "1a", 0.0888, 0.2411, 0.1747], ["O", "1a", 0.2143, 0.2119, 0.6518], ["O", "1a", 0.4325, 0.4494, 0.1929], ["O", "1a", 0.5269, 0.6122, 0.6206], ["O", "1a", 0.664, 0.9146, 0.1799], ["O", "1a", 0.8561, 0.905, 0.6653]], "relaxed_in": "r²SCAN", "before_relaxation": {"source": "a calculated one from the Materials Project", "space_group": "P1", "cell": {"a": 5.226, "b": 5.376, "c": 5.631, "alpha": 63.38, "beta": 89.73, "gamma": 61.31}, "sites": [["Ag", "1a", 0, 0, 0], ["Mg", "1a", 0.2769, 0.4383, 0.8549], ["Mg", "1a", 0.7842, 0.4333, 0.3667], ["W", "1a", 0.4854, 0.0283, 0.4632], ["O", "1a", 0.0924, 0.2405, 0.1789], ["O", "1a", 0.2135, 0.2156, 0.6547], ["O", "1a", 0.4351, 0.4505, 0.1958], ["O", "1a", 0.5259, 0.6102, 0.6271], ["O", "1a", 0.6686, 0.908, 0.1869], ["O", "1a", 0.8566, 0.9051, 0.6676]]}}, "notes_on_the_results": {"notes": ["DFT reaches this structure both by itself and after a learned potential has taken the relaxation's first steps. No distortion of lower symmetry was looked for, except any that an order of spins or orbitals brings, so the crystal may be unstable against one.", "Through its 6 O, Ag shares a face with 1 Mg, edges with 3 Mg, and corners with 3 Mg and 6 W. Through its 6 O, Mg1 shares a face with 1 W, edges with 3 Ag, and corners with 6 Mg (Mg–O–Mg 124 to 141°) and 3 W. Through its 6 O, Mg2 shares a face with 1 Ag, edges with 3 W, and corners with 3 Ag and 6 Mg (Mg–O–Mg 124 to 141°). Through its 6 O, W shares a face with 1 Mg, edges with 3 Mg, and corners with 6 Ag and 3 Mg.", "Learned potentials relaxed some other structures of this formula and put them higher, and DFT didn't calculate them, so one may still be lower. The nearest is in space group P2_1/c, and is estimated to lie about 10 meV per atom higher.", "The band gap is direct, at the zone-boundary point k = (0, 0.5, 0). Both edges of the gap belong to the minority spin. Here k is in the reciprocal axes of the conventional cell.", "Spin–orbit coupling changes the gap by at most a third, and on average narrows the direct gaps by under a third of the least one, so the bands are taken not to be inverted by it.", "Without a U, the gap in r²SCAN of a compound with moments on an open d shell can be several times too narrow."]}, "run_times": {"relaxation_and_ground_state": ["The learned potential PET-MAD, first guess at the structure, which DFT may not use (10 atoms): 13 s on 4 vCPUs (AMD EPYC).", "r²SCAN single point, 3 runs (10 atoms): from 14 s (180 k-points, light settings) to 28 s (100 k-points, spin-polarised) on 4 vCPUs (AMD EPYC), summing to 70 s.", "r²SCAN single point, 19 runs (spin-polarised): from 9 s (10 atoms, 180 k-points, light settings) to 75 s (40 atoms, 96 k-points) on 16 vCPUs (AMD EPYC), summing to 6.8 min.", "r²SCAN relaxation, 2 runs (10 atoms, spin-polarised): 18 s (100 k-points, 8 steps) and 33 s (180 k-points, 9 steps) on 16 vCPUs (AMD EPYC).", "r²SCAN single point with band energies, 3 runs (10 atoms, spin-polarised): from 9 s (120 k-points, bands at 17 k-points) to 36 s (384 k-points, bands at 585 k-points) on 16 vCPUs (AMD EPYC), summing to 65 s.", "r²SCAN+SOC single point with band energies, 2 runs (10 atoms, 120 k-points): 23 s (bands at 17 k-points) and 25 s (with a search for the band edges over many further k-points) on 16 vCPUs (AMD EPYC).", "Together these used 2.6 vCPU-hours."]}}